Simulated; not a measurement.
{"formula": "BaV2O6", "space_group": "C222", "property": "surface energy and band edges", "of": {"face": "(0 1 1)", "terminations": ["2 O, with Ba at 0.48 Å, O at 0.78 Å, half a plane of O at 0.97 Å and O at 1.10 Å beneath it as cut", "half a plane of O, with O at 0.78 Å and O at 1.10 Å beneath it as cut"]}, "method": {"name": "r²SCAN on a slab", "program": "dft"}, "notes": ["The cut isn't flat, but goes round some atoms.", "The cut breaks 13.4 Ba–O (2.74 to 3.30 Å) and 1.6 V–O (1.79 to 1.80 Å) bonds per nm², for the two new faces together.", "The slab's two sides differ, so its energy and stress are their means, and any pair of numbers is in the order of the terminations.", "The slab is bare and stoichiometric. A learned potential (PET-OMat) chose its cut.", "The remaining notes are on the crystal's structure and ground state.", "In our tests on thirteen oxides of pentavalent V, the gap in r²SCAN was from 13% narrower than the measured one to 30% wider, and more often wider."], "caution": "Some of these results are doubtful; see the notes after them.", "structure": {"cell": {"a": 8.479, "b": 12.665, "c": 7.929}, "sites": [["Ba", "2a", 0, 0, 0], ["Ba", "4h", 0, 0.1638, 0.5], ["V", "4k", 0.25, 0.25, 0.9345], ["V", "8l", 0.176, 0.4265, 0.2599], ["O", "4j", 0, 0.5, 0.2469], ["O", "8l", 0.094, 0.2257, 0.8178], ["O", "8l", 0.1671, 0.0009, 0.7005], ["O", "8l", 0.1686, 0.3401, 0.4122], ["O", "8l", 0.2242, 0.3668, 0.0613]], "relaxed_in": "r²SCAN", "starting_structure": "a calculated one from the Materials Project", "slab": {"atoms": 162, "thickness_A": 20.2, "surface_cell": {"a": 8.48, "b": 14.94, "gamma": 90.0}}}, "values": {"mean_surface_energy_J_per_m2": null, "ionisation_energy_eV": null, "electron_affinity_eV": null}, "ground_state": {"method": "r²SCAN", "program": "dft", "energy_above_hull_meV_per_atom": 0, "magnetic_order": "none"}, "notes_on_the_results": {"notes": ["As cut, the slab has an electric field inside, from a polar cut or from charge that passes between its sides, and it wasn't relaxed. Another termination of this face needn't have one. Such a field tilts a slab's levels, and makes its energy depend on its thickness. So its figures are unreliable, and none is given as a value.", "The remaining notes are on the crystal's structure and ground state.", "Only estimates put some other structures of this formula higher, so one may still be lower. They rest partly on a stored DFT result in the DFT code's r²SCAN+rVV10, shifted by a fit to the scale of the DFT code's r²SCAN, and partly on a structure that a learned potential relaxed, and DFT didn't."], "on_the_method": {"known_error": "None applies, since it gives no value."}}, "run_times": {"this_property": ["The learned potential PET-OMat, first guess at the structure, which DFT may not use (27 atoms): 12 s on 4 vCPUs (AMD EPYC).", "The learned potential PET-OMat, screening and relaxations of candidate slabs, 5 runs (at most 128 atoms): from 6.1 min (1 face) to 18 min (12 faces) on 16 vCPUs (AMD EPYC), summing to 48 min.", "r²SCAN single point, 13 runs: from 32 s (54 atoms, 9 k-points, cell with vacuum) to 33 min (81 atoms, 56 k-points, cell with vacuum) on 16 vCPUs, summing to 2.2 h.", "r²SCAN single point, 5 runs (27 atoms): from 39 s (30 k-points) to 51 s (48 k-points) on 4 vCPUs (Intel Xeon), summing to 3.9 min.", "r²SCAN single point (162 atoms, 28 k-points, cell with vacuum): 39 min on 32 vCPUs (AMD EPYC).", "r²SCAN relaxation in a fixed cell, 2 runs (9 k-points, cell with vacuum): 4.2 min (54 atoms, 6 steps) and 10 min (81 atoms, 14 steps) on 16 vCPUs.", "r²SCAN single point with band energies (81 atoms, 9 k-points, bands at 13 k-points, cell with vacuum): 3.2 min on 16 vCPUs (AMD EPYC).", "r²SCAN single point with band energies (27 atoms, 3×3×3 k-mesh, bands at 1 k-point): 28 s on 4 vCPUs (AMD EPYC).", "HSE06 single point with band energies (27 atoms, 3×3×3 k-mesh, bands at 3 k-points): 2.5 min on 16 vCPUs (AMD EPYC).", "Together these used 75 vCPU-hours.", "These runs were for 5 cuts of its faces together."]}}